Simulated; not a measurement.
{"formula": "Ti6Co3Ni", "space_group": "P2_1/m", "property": "relaxed structure and formation energy", "method": {"name": "r²SCAN", "program": "dft", "known_error": "On alloys and other crystals with few anions or none in our tests, it missed measured formation enthalpies by 0.05 eV per atom and volumes by 1.5% on average. Its competing phases and elements may have used any of our builds. Put on one zero, their energies agreed within 0.13 meV per atom in nine of ten, but about one magnetic run in fifty ended in another state."}, "notes": ["A learned potential took the relaxation's first steps, and DFT finished it. No distortion of lower symmetry was looked for, except any that an order of spins or orbitals brings, so the crystal may be unstable against one.", "The hull is built from a list of measured and predicted phases of these elements, in the same method. Most of those were relaxed by a learned potential and then loosely by DFT, which in a few left the potential's cell as it was.", "In our tests the cohesive energies of 22 transition metals missed by 0.4 eV per atom on average, and a compound carries its elements' errors in proportion.", "The states at the Fermi level are averaged over about 0.1 eV.", "A label such as Ti1 counts that element's sites, in the structure's order.", "The formation energy is relative to ω-Ti (lower in r²SCAN than its usual form), ferromagnetic fcc Co (lower in r²SCAN than its usual form) and ferromagnetic fcc Ni.", "Our list of phases has no other structure of this formula, so none was compared.", "r²SCAN puts the magnetic metals Cr, Fe and Co too low in energy beside many of their compounds, so one that has been made can seem unstable, most of all where that element is among its competing phases. In our tests, the formation energies of CoSb, Co₂P, Zr₂Co, HfCo₂, FeGe, FeSi and Cr₃Si lay about 0.1 to 0.2 eV per atom above measured ones, but those of Pt's alloys with Cr or Fe (CrPt₃, FePt, FePt₃ and Fe₃Pt) lay about as far below."], "structure": {"cell": {"a": 7.489, "b": 4.131, "c": 9.609, "beta": 107.88}, "sites": [["Ti", "2e", 0.011, 0.25, 0.1188], ["Ti", "2e", 0.3485, 0.25, 0.0334], ["Ti", "2e", 0.4296, 0.25, 0.763], ["Ti", "2e", 0.457, 0.25, 0.384], ["Ti", "2e", 0.81, 0.25, 0.636], ["Ti", "2e", 0.8912, 0.25, 0.3769], ["Co", "2e", 0.1064, 0.25, 0.7902], ["Co", "2e", 0.2327, 0.25, 0.5187], ["Co", "2e", 0.6731, 0.25, 0.1286], ["Ni", "2e", 0.775, 0.25, 0.8692]], "relaxed_in": "r²SCAN", "before_relaxation": {"source": "a calculated one from the Alexandria database", "space_group": "P2_1/m", "cell": {"a": 7.543, "b": 4.154, "c": 9.682, "beta": 107.92}, "sites": [["Ti", "2e", 0.0106, 0.25, 0.1191], ["Ti", "2e", 0.3481, 0.25, 0.0331], ["Ti", "2e", 0.4299, 0.25, 0.7621], ["Ti", "2e", 0.4585, 0.25, 0.3845], ["Ti", "2e", 0.8078, 0.25, 0.6349], ["Ti", "2e", 0.8918, 0.25, 0.3773], ["Co", "2e", 0.107, 0.25, 0.7902], ["Co", "2e", 0.2318, 0.25, 0.5186], ["Co", "2e", 0.6734, 0.25, 0.1292], ["Ni", "2e", 0.7751, 0.25, 0.8691]]}}, "values": {"formation_energy_eV_per_atom": -0.215, "energy_above_hull_meV_per_atom": 114, "cohesive_energy_eV_per_atom": 4.91, "band_gap_eV": 0.0, "states_at_fermi_level_per_eV_per_atom": 0.65, "unenhanced_sommerfeld_coefficient_mJ_per_K2_per_mol_of_atoms": 1.53, "density_g_per_cm3": 6.14, "volume_Å3_per_atom": 14.15, "magnetic_order": "none", "dimensions_of_bonding": 3, "is_polar": false, "nearest_neighbours_Å": {"Ti–Co": 2.26, "Ti–Ni": 2.33}, "neighbours": {"Ti1": "3 Co (2 at 2.50 and 1 at 2.56 Å), 3 Ni (1 at 2.51 and 2 at 2.60 Å) and 6 Ti at 2.88 to 3.11 Å", "Ti2": "4 Co (1 at 2.32, 1 at 2.48 and 2 at 2.56 Å), 2 Ni at 2.56 Å and 9 Ti at 2.84 to 3.35 Å", "Ti3": "4 Co (1 at 2.36, 1 at 2.51 and 2 at 2.54 Å), 1 Ni at 2.47 Å and 7 Ti at 2.78 to 3.14 Å", "Ti4": "3 Co (1 at 2.41 and 2 at 3.03 Å), 9 Ti at 2.78 to 3.27 Å and 2 Ni at 3.26 Å", "Ti5": "3 Co (1 at 2.26 and 2 at 2.51 Å), 1 Ni at 2.33 Å and 8 Ti at 2.74 to 3.11 Å", "Ti6": "6 Co at 2.44 to 2.62 Å and 9 Ti at 2.74 to 3.27 Å", "Co1 and Co3": "7 Ti at 2.26 to 2.62 Å, 2 Co at 2.61 Å and 1 Ni at 2.81 to 2.82 Å", "Co2": "9 Ti (7 at 2.36 to 2.59 and 2 at 3.03 Å) and 1 Co at 3.04 Å", "Ni": "7 Ti at 2.33 to 2.60 Å and 2 Co at 2.81 and 2.82 Å"}, "lowest_mixture_of_other_formulas": [{"formula": "TiCo", "space_group": "Pm-3m", "share_of_atoms": 0.6, "formation_energy_eV_per_atom": -0.408, "structure_is_from": "the Materials Project"}, {"formula": "Ti2Ni", "space_group": "Fd-3m", "share_of_atoms": 0.3, "formation_energy_eV_per_atom": -0.28, "structure_is_from": "the Materials Project"}, {"formula": "Ti", "share_of_atoms": 0.1}], "energy_above_that_mixture_meV_per_atom": 114}, "notes_on_the_results": {"notes": ["No lower state came from starting with parallel or opposed spins."]}, "run_times": {"relaxation_and_ground_state": ["The learned potential PET-OMat, first guess at the structure, which DFT may not use (20 atoms): 11 s on 4 vCPUs (AMD EPYC).", "r²SCAN single point (20 atoms, 36 k-points, spin-polarised): 2.0 min on 4 vCPUs (Intel Xeon).", "r²SCAN single point, 18 runs: from 20 s (20 atoms, 168 k-points, light settings) to 3.0 min (40 atoms, 84 k-points, spin-polarised, light settings) on 16 vCPUs (Intel Xeon), summing to 23 min.", "r²SCAN relaxation (20 atoms, 140 k-points, 6 steps): 44 s on 16 vCPUs (Intel Xeon).", "r²SCAN single point with band energies (20 atoms, 160 k-points, bands at 251 k-points): 72 s on 16 vCPUs (Intel Xeon).", "Together these used 6.8 vCPU-hours."]}}